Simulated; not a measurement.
{"formula": "BiOF", "space_group": "P4/nmm", "property": "core-level shift in X-ray photoemission", "of": {"line": "F 1s", "reference": "LiF, in space group 225"}, "method": {"name": "r²SCAN without spin–orbit coupling, with a core electron taken out of one atom in a supercell of 48 atoms, and the valence electrons relaxed (ΔSCF). Our own script subtracts the reference crystal's result", "program": "VASP 6.6.1, with our DFT code and pydefect 0.10.1 for a charged supercell's images", "known_error": "We have set no line of F against a measurement. Counted from the valence band's top, O's line in four ionic oxides came out 1.1 to 1.4 eV too high in our tests, and any such error in the reference's line makes this shift too low, unless this crystal shares it."}, "notes": ["The hole leaves the supercell charged. The screening part includes a correction of +0.52 eV for its periodic images, with the electrons' permittivity of 4.0 to 4.9 that our DFT code gives in r²SCAN.", "Counted from the valence band's top, as the known error's measurements of such crystals are too, a shift tells as much of that top as of the atom's charge. Counted from the Fermi level, as most spectra are, the line would lie higher by up to that top's real distance from the conduction band. The top is r²SCAN's, whose error differs between kinds of state, so a small shift between two crystals with unlike tops may be the functional's.", "The reference is counted from its valence band's top, so the shift is higher than it would be from its Fermi level, by up to its gap. The reference's hole is corrected for its periodic images, and that is subtracted with it.", "A positive shift is a higher binding energy than the reference's. The initial-state part is from the level's depth in the ground state, and the screening part is positive where the hole is screened less well than in the reference. Satellites, vibrations and surfaces are left out.", "The level's depth is from the crystal's own cell, and the screening part from two runs of the supercell with the same settings, with the hole and without. There the hole's atom is a species of its own, and the others may have softer PAW files.", "The reference was calculated at its measured structure.", "The remaining notes are on the crystal's structure and ground state.", "With spin–orbit coupling a gap in r²SCAN is usually too narrow, so it needn't be nearer the real one than the gap without."], "values": {"binding_energy_shift_eV": -0.33, "initial_state_part_eV": 1.84, "screening_part_eV": -2.17, "counted_from": "the valence band's top", "reference_counted_from": "the valence band's top"}, "structure": {"origin_choice": 2, "cell": {"a": 3.741, "c": 6.217}, "sites": [["Bi", "2c", 0.25, 0.25, 0.2077], ["O", "2a", 0.75, 0.25, 0], ["F", "2c", 0.25, 0.25, 0.6531]], "relaxed_in": "r²SCAN", "starting_structure": "a measured one from the Crystallography Open Database"}, "ground_state": {"method": "r²SCAN", "program": "our DFT code", "energy_above_hull_meV_per_atom": 0, "magnetic_order": "none"}, "notes_on_the_results": {"notes": ["Only the shift is given, since we have no measured line of the reference to set a scale.", "The remaining notes are on the crystal's structure and ground state.", "Without spin–orbit coupling, a wide gap in r²SCAN of an oxide of Bi is typically within about 10% of the measured edge of absorption."]}, "run_times": {"this_property": ["Our DFT code, r²SCAN DFPT permittivity and Born charges with their ground state, 2 runs: 9 s (6 atoms, 100 k-points, further k-points of its own for the field's response) and 19 s (2 atoms, 8×8×8 k-mesh, 8×8×8 k-mesh for the density and further k-points of its own for the field's response) on 4 vCPUs.", "pydefect, image-charge correction, 2 runs: 1 to 2 s each on 4 vCPUs.", "Its runs, timed or not, include those on its reference."]}}